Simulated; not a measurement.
{"formula": "GeSi2O6", "space_group": "C2/c", "property": "Seebeck coefficient against doping and temperature", "of": {"carriers": "holes"}, "method": {"name": "Boltzmann equation at a constant relaxation time, on r²SCAN's bands with spin–orbit coupling", "program": "The DFT code and BoltzTraP2 26.3.1"}, "notes": ["BoltzTraP2 interpolated the bands from 167 k-points that symmetry leaves distinct, and misses further points near the edges by about 2 meV.", "Each mass is that of one parabolic band with as many holes and the same conductivity or Seebeck coefficient.", "The values without an axis are for grains of all orientations side by side. In so low a symmetry the axes are the conductivity's principal ones, which are found anew at each doping and temperature.", "While one sign of carrier conducts, the coefficient depends on how the relaxation time changes with energy, and not on its length. The second set of values has scattering in proportion to the density of states, which in doped crystals missed measurements by more, nearly always falling short, and sometimes had the wrong sign.", "Doping only moves the Fermi level in the static crystal's bands, which is crude at 10²¹ per cm³. Phonon drag and polarons are left out, and whether the crystal can be so doped or so heated isn't calculated.", "The remaining notes are on the crystal's structure and ground state.", "The gap in r²SCAN is typically 20 to 30% too narrow, by our tests."], "caution": "Some of these results are doubtful; see the notes after them.", "values": {"net_doping_per_cm3": [1e+18, 1e+19, 1e+20, 1e+21], "seebeck_coefficient_microvolt_per_K": {"300 K": [641, 443, 252, 104], "600 K": [750, 552, 355, 174], "900 K": [803, 605, 407, 215]}, "seebeck_coefficient_with_scattering_by_density_of_states_microvolt_per_K": {"300 K": [567, 369, 179, 28], "600 K": [671, 473, 277, 100], "900 K": [734, 536, 339, 151]}, "seebeck_coefficient_by_axis_microvolt_per_K": {"best conducting": {"300 K": [637, 439, 247, 92], "600 K": [736, 538, 341, 160], "900 K": [788, 590, 392, 201]}, "second": {"300 K": [651, 454, 264, 126], "600 K": [770, 572, 376, 193], "900 K": [819, 621, 423, 230]}, "third": {"300 K": [639, 442, 251, 103], "600 K": [754, 555, 359, 175], "900 K": [810, 612, 414, 222]}}, "conductivity_over_relaxation_time_1e18_per_ohm_m_s": {"300 K": [0.0084, 0.084, 0.81, 6.1], "600 K": [0.0056, 0.056, 0.55, 4.7], "900 K": [0.0041, 0.041, 0.4, 3.6]}, "conductivity_over_relaxation_time_by_axis_1e18_per_ohm_m_s": {"best conducting": {"300 K": [0.013, 0.13, 1.3, 9.4], "600 K": [0.0082, 0.082, 0.8, 6.6], "900 K": [0.0056, 0.056, 0.55, 4.9]}, "second": {"300 K": [0.0065, 0.064, 0.63, 5.3], "600 K": [0.0049, 0.049, 0.49, 4.4], "900 K": [0.0039, 0.039, 0.39, 3.6]}, "third": {"300 K": [0.0053, 0.053, 0.51, 3.7], "600 K": [0.0036, 0.036, 0.35, 2.9], "900 K": [0.0027, 0.027, 0.26, 2.4]}}, "fermi_level_below_the_valence_band_top_eV": {"300 K": [-0.13, -0.07, 0.0, 0.09], "600 K": [-0.33, -0.21, -0.09, 0.05], "900 K": [-0.56, -0.38, -0.2, -0.01]}, "conductivity_mass_in_electron_masses": {"300 K": [3.4, 3.4, 3.5, 4.6], "600 K": [5.1, 5.1, 5.2, 6.1], "900 K": [6.9, 6.9, 7.0, 7.8]}, "seebeck_mass_in_electron_masses": {"300 K": [3.1, 3.1, 3.2, 3.8], "600 K": [3.6, 3.6, 3.7, 3.8], "900 K": [3.7, 3.7, 3.7, 3.6]}, "highest_power_factor_over_relaxation_time_1e10_W_per_m_K2_s": {"300 K": 6.9, "600 K": 14, "900 K": 17}, "doping_at_that_power_factor_per_cm3": {"300 K": 5e+20, "600 K": 1e+21, "900 K": 1e+21}, "seebeck_coefficient_at_that_power_factor_microvolt_per_K": {"300 K": 135, "600 K": 174, "900 K": 215}, "gap_of_these_bands_eV": 5.4}, "structure": {"cell": {"a": 10.458, "b": 10.718, "c": 5.202, "beta": 120.38}, "sites": [["Ge", "4e", 0, 0.2088, 0.25], ["Si", "8f", 0.2117, 0.4201, 0.2928], ["O", "8f", 0.1145, 0.1161, 0.5543], ["O", "8f", 0.1092, 0.297, 0.1539], ["O", "8f", 0.1745, 0.4807, 0.5319]], "relaxed_in": "r²SCAN", "starting_structure": "a calculated one from the Alexandria database"}, "ground_state": {"method": "r²SCAN", "program": "dft", "energy_above_hull_meV_per_atom": 42, "magnetic_order": "none"}, "notes_on_the_results": {"notes": ["The bands have a gap of 5.40 eV, against a gap of 5.40 eV without spin–orbit coupling.", "Within 0.3 eV of their top, the valence bands have maxima at the zone-boundary point k = (0, 1, 0) (one valley), at the zone-boundary point k = (1, 0, −0.5) (one valley, 0.20 eV lower) and at the zone-boundary point k = (0.5, 0.5, 0) (2 valleys, 0.23 eV lower). Here k is in the reciprocal axes of the conventional cell. Valleys with a barrier of under 15 meV between them count as one.", "The highest power factor is sought among the dopings of 10¹⁷ to 10²¹ per cm³ that give the coefficient the carriers' own sign, and leave the Fermi level within 0.5 eV of the gap. At 600 and 900 K it is still rising at one of those limits.", "The remaining notes are on the crystal's structure and ground state.", "The crystal's relaxation moved far from the starting structure."], "on_the_method": {"known_error": "In our only tests with gaps over 1 eV in r²SCAN, on three oxides and TiCoSb, whose gaps reach 2.2 eV, it fell short of all 14 measured coefficients, typically by a third."}}, "run_times": {"this_property": ["r²SCAN+SOC single point with band energies, 3 runs (18 atoms, 45 k-points): from 18 s (bands at 42 k-points) to 50 s (bands at 114 k-points) on 16 vCPUs (AMD EPYC), summing to 92 s.", "BoltzTraP2, band interpolation and Boltzmann transport (18 atoms, 12 bands, 167 irreducible k-points): 6 s on 4 vCPUs (AMD EPYC).", "BoltzTraP2, band interpolation and search for valleys (18 atoms, 12 bands, 167 irreducible k-points): 3 s on 4 vCPUs (AMD EPYC).", "Together these used 25 vCPU-minutes."]}}